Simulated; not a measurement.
{"formula": "CuHg2AlSe4", "space_group": "I-4", "property": "point defect", "of": {"defect": "La on Hg's site", "site": ["Hg", "2c", 0, 0.5, 0.25]}, "method": {"name": "DD-RSH-CAM supercell at one k-point, with the atoms held where r²SCAN+rVV10 left them after a search in PBEsol, and corrected for its size", "program": "VASP 6.6.1, with our DFT code for the band gap and the permittivities, and pydefect 0.10.1 for the correction", "known_error": "Seventeen donors' levels were 0.19 eV from measured ones on average, but the six deeper than 0.1 eV were 0.4 off and the worst 1.7."}, "notes": ["Those differ slightly, which adds to the error of any difference between the runs, and can by itself fail a check.", "A shallow level's depth isn't the hybrid's own, since the model takes its mass and permittivity from the study in r²SCAN.", "The remaining notes are on the crystal's structure and ground state.", "r²SCAN+rVV10 puts Cu's and Ag's filled d levels too high, so such a compound's gap is typically 0.6 to 1.1 eV too narrow, and can close."], "caution": "Some of these results are doubtful; see the notes after them.", "values": {"host_band_gap_eV": 1.22, "stable_charges": [1, 0], "transition_levels": [{"charges": "+1/0", "above_valence_band_eV": 1.22, "below_conduction_band_eV": 0.0, "kind": "shallow donor"}]}, "structure": {"cell": {"a": 5.887, "c": 11.466}, "sites": [["Cu", "2a", 0, 0, 0], ["Hg", "2b", 0, 0, 0.5], ["Hg", "2c", 0, 0.5, 0.25], ["Al", "2d", 0, 0.5, 0.75], ["Se", "8g", 0.21, 0.2506, 0.8758]], "relaxed_in": "r²SCAN+rVV10", "starting_structure": "a calculated one from the Alexandria database"}, "ground_state": {"method": "r²SCAN+rVV10", "program": "our DFT code", "energy_above_hull_meV_per_atom": 7, "magnetic_order": "none"}, "notes_on_the_results": {"notes": ["Charges from +1 to −1 were calculated, in a supercell of 48 atoms whose images lie 10.9 Å apart. There, at one mean-value k-point, away from Γ, VASP relaxed twelve defect structures with PBEsol, and then, with r²SCAN+rVV10, the best at each charge that the defect held. A relaxation stops, often at its first step in the second functional, once it is predicted to gain under 4 meV more in the first or 8 meV in the second, and that gain is counted. One that runs out of steps may have up to 50 meV left. The size correction (after Kumagai and Oba) uses a static permittivity of 16.1 to 18.8 by axis, from our DFT code's perturbation theory with r²SCAN. That functional gives this crystal a direct gap of only 0.18 eV, so the permittivity is a rough one, from a coarse k-mesh that avoids the points of high symmetry. Of two sites it is on the one that is lowest at a charge of +1, by 0.15 eV in PBEsol. Its other charges were started only there, and on another site its levels may differ.", "VASP then ran DD-RSH-CAM on three of the defect's structures and on the perfect cell, with the atoms held. Those are the states that were stable in r²SCAN or might become so, with any other spin that lay lowest in PBEsol but that neither of the two could hold, and the hybrid hasn't tested any other charge. The valence-band top is the perfect cell's highest level, moved by r²SCAN's step from its k-point to the true top, and the gap of 1.2 eV is DD-RSH-CAM's by our DFT code. These values leave out spin–orbit coupling, which narrows the ground state's gap by 0.05 eV. DD-RSH-CAM's share of exact exchange falls from 100% at short range to 9% at long range, which is the inverse of the crystal's electronic permittivity, and is half way between at 0.4 Å. In our tests DD-RSH-CAM gives Cu₂O its measured gap, but makes those of CuCl, CuBr and CuI 0.5 to 0.8 eV too wide.", "As the Fermi level rises through the gap, the defect's charge goes from +1 to 0. (+1/0) is shallow: no deeper state of its electron was found, and a hydrogen-like model with a calculated band mass of 0.075 free-electron masses binds it by under 0.01 eV. No negative state was found to be stable in the gap.", "Counting from the valence-band top, the study from r²SCAN+rVV10's energies, in HSE06's gap of 0.9 eV, has (+1/0) shallow, under 0.01 eV from the conduction-band bottom by a hydrogen-like model.", "At a charge of +1, it has 4 Se at 2.87 Å, where Hg had 4 Se at 2.68 Å.", "In DD-RSH-CAM some of the charge is in a band at a charge of 0, so that state is left out.", "Where La has a partly filled d or f shell, its levels are less sure, since its structures and spins come from semilocal functionals, and a hybrid too can misplace such a shell. At a charge of −1 the extra electrons spread widely from each of the search's usual starting structures that settled in PBEsol, whose conduction band lies too low. So four distorted starting structures were relaxed again at a k-point where that band lies 0.45 eV higher. The lowest structure that kept those electrons localised was relaxed in r²SCAN+rVV10 at the usual k-point, and kept them there too.", "These further numbers aren't settled. A state at a charge of 0 isn't counted, since some of the charge is in a band. If it is counted, then by DD-RSH-CAM's own states, at +1, 0 and −1, (+1/0) lies 0.88 eV inside the conduction band. The energy of so spread an electron depends on the cell. At its one k-point, the perfect crystal's lowest empty level lies 1.14 eV above the conduction-band bottom, and the electron gains up to 0.16 eV by exchange with itself.", "With so narrow a gap in r²SCAN the bands are far from parabolic, so the band mass is rough, and so is a shallow level's depth. Only the nearest neighbours are listed, so longer bonds may be left out."]}, "run_times": {"this_property": ["Our DFT code, r²SCAN DFPT permittivity and Born charges with their ground state (8 atoms, 200 k-points, 12×12×12 k-mesh for the density and further k-points of its own for the field's response): 91 s on 16 vCPUs (AMD EPYC).", "Our DFT code, RPA@r²SCAN dielectric matrix at one q-point with its ground state (8 atoms, 4 k-points, 829 empty bands, 150 eV screening cutoff): 20 s on 16 vCPUs (AMD EPYC).", "Our DFT code, DD-RSH-CAM single point (8 atoms, 75 k-points): 75 s on 16 vCPUs (AMD EPYC).", "Our DFT code, DD-RSH-CAM's screened stand-in single point with band energies (8 atoms, 75 k-points, bands at 1 k-point): 85 s on 16 vCPUs (AMD EPYC).", "Our DFT code, r²SCAN single point, 2 runs (8 atoms): 8 s (4×4×4 k-mesh) and 17 s (200 k-points) on 4 vCPUs (AMD EPYC).", "Our DFT code, r²SCAN single point with band energies, 4 runs (8 atoms): from 13 s (128 k-points, bands at 3 k-points) to 29 s (128 k-points, bands at 97 k-points) on 4 vCPUs (AMD EPYC), summing to 69 s.", "Our DFT code, HSE06 single point with band energies, 2 runs (8 atoms, 75 k-points): 59 s (bands at 1 k-point) and 81 s (bands at 3 k-points) on 16 vCPUs (AMD EPYC).", "Our DFT code, HSE06 single point (8 atoms, 75 k-points): 58 s on 16 vCPUs (AMD EPYC).", "Our DFT code, r²SCAN DFPT permittivity and Born charges with their ground state (8 atoms, 4×4×4 k-mesh): 3.1 min on 16 vCPUs (AMD EPYC).", "Our DFT code, r²SCAN DFPT Γ-point phonons with their ground state (8 atoms, 4×4×4 k-mesh): 12 min on 16 vCPUs (AMD EPYC).", "pydefect, finite-size charge corrections, 14 runs: 2 to 3 s each on 4 vCPUs, summing to 31 s.", "Its runs, timed or not, include those on the perfect crystal, and the semilocal search for the defect's structures."]}}